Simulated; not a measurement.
{"formula": "CoNi", "space_group": "P-6m2", "property": "relaxed structure and formation energy", "method": {"name": "r²SCAN", "program": "dft", "known_error": "On magnetic metals in our tests, it missed measured formation enthalpies by 0.08 eV per atom and volumes by 2% on average. Its competing phases and elements may have used any of our builds. Put on one zero, their energies agreed within 0.13 meV per atom in nine of ten, but about one magnetic run in fifty ended in another state."}, "notes": ["A learned potential took the relaxation's first steps, and DFT finished it. No distortion of lower symmetry was looked for, except any that an order of spins or orbitals brings, so the crystal may be unstable against one.", "The hull is built from a list of measured and predicted phases of these elements, in the same method. Most of those were relaxed by a learned potential and then loosely by DFT, which in a few left the potential's cell as it was.", "In our tests the cohesive energies of 22 transition metals missed by 0.4 eV per atom on average, and a compound carries its elements' errors in proportion.", "The states at the Fermi level are averaged over about 0.1 eV.", "The formation energy is relative to ferromagnetic fcc Co (lower in r²SCAN than its usual form) and ferromagnetic fcc Ni.", "r²SCAN puts the magnetic metals Cr, Fe and Co too low in energy beside many of their compounds, so one that has been made can seem unstable, most of all where that element is among its competing phases. In our tests, the formation energies of CoSb, Co₂P, Zr₂Co, HfCo₂, FeGe, FeSi and Cr₃Si lay about 0.1 to 0.2 eV per atom above measured ones, but those of Pt's alloys with Cr or Fe (CrPt₃, FePt, FePt₃ and Fe₃Pt) lay about as far below.", "r²SCAN can give a metal moments that are too large, or that the real one lacks, and can choose the wrong order."], "values": {"formation_energy_eV_per_atom": 0.007, "energy_above_hull_meV_per_atom": 31, "cohesive_energy_eV_per_atom": 4.68, "band_gap_eV": 0.0, "states_at_fermi_level_per_eV_per_atom": 0.92, "unenhanced_sommerfeld_coefficient_mJ_per_K2_per_mol_of_atoms": 2.18, "density_g_per_cm3": 9.22, "volume_Å3_per_atom": 10.59, "magnetic_order": "ferromagnetic", "kind_of_order_is_decided_in_this_method": true, "net_moment_μB_per_formula_unit": 2.56, "dimensions_of_bonding": 3, "is_polar": false, "nearest_neighbours_Å": {"Co–Co": 2.46, "Ni–Ni": 2.46}, "neighbours": {"Co": "6 Co at 2.46 Å and 6 Ni at 2.47 Å [anticuboctahedron]", "Ni": "6 Ni at 2.46 Å and 6 Co at 2.47 Å [anticuboctahedron]"}, "lowest_mixture_of_other_formulas": [{"formula": "Co3Ni", "space_group": "P6_3/mmc", "share_of_atoms": 0.609, "formation_energy_eV_per_atom": -0.021, "structure_is_from": "the Materials Project"}, {"formula": "CoNi8", "space_group": "I4/mmm", "share_of_atoms": 0.391, "formation_energy_eV_per_atom": -0.007, "structure_is_from": "Alexandria"}], "energy_above_that_mixture_meV_per_atom": 23}, "measured": ["Measured on CoNi (alloy, Fm-3m): saturation moment per atom 1.235 μB (magnetic induction).", "Measured on NiCo (Fm-3m): saturation moment per atom 1.2 μB (extrapolated to 0 K and infinite field, magnetic induction)."], "structure": {"cell": {"a": 2.462, "c": 4.032}, "sites": [["Co", "1a", 0, 0, 0], ["Ni", "1d", "1/3", "2/3", 0.5]], "relaxed_in": "r²SCAN", "before_relaxation": {"source": "a calculated one from the Alexandria database", "space_group": "P-6m2", "cell": {"a": 2.493, "c": 4.054}, "sites": [["Co", "1a", 0, 0, 0], ["Ni", "1d", "1/3", "2/3", 0.5]]}}, "notes_on_the_results": {"notes": ["The crystal lies 31 meV per atom above another structure of this formula, one from our own calculations in space group Pmma. That structure has a formation energy of −0.024 eV per atom and 10.6 Å³ per atom, and is listed with 4 atoms in its primitive cell. On its own mesh of k-points, that structure's gap is zero in r²SCAN."]}, "run_times": {"relaxation_and_ground_state": ["The learned potential PET-OMat, first guess at the structure, which DFT may not use (2 atoms): 13 s on 4 vCPUs (AMD EPYC).", "r²SCAN single point, 8 runs: from 6 s (2 atoms, 486 k-points, spin-polarised) to 25 s (4 atoms, 2,400 k-points, spin-polarised, light settings) on 4 vCPUs (AMD EPYC), summing to 1.8 min.", "r²SCAN single point, 4 runs (spin-polarised, light settings): from 13 s (4 atoms, 2,400 k-points) to 39 s (8 atoms, 1,200 k-points) on 16 vCPUs (AMD EPYC), summing to 1.7 min.", "r²SCAN relaxation, 2 runs (spin-polarised): 21 s (2 atoms, 5,200 k-points, 6 steps) and 25 s (4 atoms, 1,125 k-points, 7 steps) on 4 vCPUs (AMD EPYC).", "r²SCAN relaxation, 3 runs (spin-polarised): from 12 s (4 atoms, 910 k-points, 7 steps) to 30 s (4 atoms, 5,832 k-points, 9 steps) on 16 vCPUs (AMD EPYC), summing to 56 s.", "r²SCAN single point with band energies (2 atoms, 12,393 k-points, bands at 638 k-points, spin-polarised): 24 s on 4 vCPUs (AMD EPYC).", "Together these used 54 vCPU-minutes."]}}